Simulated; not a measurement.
{"formula": "SrNi2PH", "space_group": "Cmcm", "property": "relaxed structure and formation energy", "method": {"name": "r²SCAN", "program": "dft", "known_error": "On compounds other than oxides and halides in our tests, it missed measured formation enthalpies by 0.06 eV per atom and volumes by 1.6% on average. Its competing phases and elements may have used any of our builds. Put on one zero, their energies agreed within 0.13 meV per atom in nine of ten, but about one magnetic run in fifty ended in another state."}, "notes": ["A learned potential took the relaxation's first steps, and DFT finished it. No distortion of lower symmetry was looked for, except any that an order of spins or orbitals brings, so the crystal may be unstable against one.", "The hull is built from a list of measured and predicted phases of these elements, in the same method. Most of those were relaxed by a learned potential and then loosely by DFT, which in a few left the potential's cell as it was.", "In our tests the cohesive energies of 22 transition metals missed by 0.4 eV per atom on average, and a compound carries its elements' errors in proportion.", "The states at the Fermi level are averaged over about 0.1 eV.", "The formation energy leaves out zero-point energy, which matters with so much hydrogen.", "Our list of phases has no other structure of this formula, so none was compared."], "structure": {"cell": {"a": 3.738, "b": 10.777, "c": 6.591}, "sites": [["Sr", "4c", 0, 0.4514, 0.25], ["Ni", "8f", 0, 0.1805, 0.0609], ["P", "4c", 0, 0.728, 0.25], ["H", "4a", 0, 0, 0]], "relaxed_in": "r²SCAN", "before_relaxation": {"source": "a calculated one from the Alexandria database", "space_group": "Cmcm", "cell": {"a": 3.762, "b": 10.785, "c": 6.662}, "sites": [["Sr", "4c", 0, 0.4514, 0.25], ["Ni", "8f", 0, 0.1783, 0.0606], ["P", "4c", 0, 0.7285, 0.25], ["H", "4a", 0, 0, 0]]}}, "values": {"formation_energy_eV_per_atom": -0.668, "energy_above_hull_meV_per_atom": 25, "cohesive_energy_eV_per_atom": 4.03, "band_gap_eV": 0.0, "states_at_fermi_level_per_eV_per_atom": 0.3, "unenhanced_sommerfeld_coefficient_mJ_per_K2_per_mol_of_atoms": 0.72, "density_g_per_cm3": 5.93, "volume_Å3_per_atom": 13.28, "magnetic_order": "none", "dimensions_of_bonding": 3, "is_polar": false, "nearest_neighbours_Å": {"Ni–H": 1.99, "Ni–P": 2.27, "Sr–H": 2.55}, "neighbours": {"Sr": "4 H at 2.55 Å and 3 P (1 at 2.98 and 2 at 3.05 Å) [2 more P at 3.82 Å]", "Ni": "1 H at 1.99 Å, 3 P (1 at 2.27 and 2 at 2.30 Å) and 3 Ni (1 at 2.49 and 2 at 2.53 Å) [NiHP₃, with angles of 104, 108, 109 and 113°]", "P": "6 Ni (2 at 2.27 and 4 at 2.30 Å) and 3 Sr (1 at 2.98 and 2 at 3.05 Å)", "H": "2 Ni at 1.99 Å (180° apart) and 4 Sr at 2.55 Å"}, "shortest_distances_of_other_pairs_Å": {"Sr–Ni": 3.12, "Sr–Sr": 3.46}, "lowest_mixture_of_other_formulas": [{"formula": "SrNi5P3", "space_group": "Cmcm", "share_of_atoms": 0.45, "formation_energy_eV_per_atom": -0.764, "structure_is_from": "the Materials Project"}, {"formula": "SrH2", "space_group": "Pnma", "share_of_atoms": 0.3, "formation_energy_eV_per_atom": -0.661, "structure_is_from": "the Materials Project"}, {"formula": "SrNiP", "space_group": "Cmce", "share_of_atoms": 0.15, "formation_energy_eV_per_atom": -1.005, "structure_is_by_analogy": true}, {"formula": "Ni", "share_of_atoms": 0.1}], "energy_above_that_mixture_meV_per_atom": 25}, "notes_on_the_results": {"notes": ["Through its 3 P and 4 H, Sr shares faces with 2 Sr, edges with 2 Sr and 10 Ni, and corners with 8 Sr and 6 Ni. Through its 3 P and 1 H, Ni shares edges with 5 Sr and 3 Ni, and corners with 3 Sr and 10 Ni (Ni–P/H–Ni 108 to 180°).", "The formation energy is relative to fcc Sr (ferromagnetic in r²SCAN, unlike the real metal; the moments lower that metal by about 8 meV per Sr atom), ferromagnetic fcc Ni, black P (measured enthalpies usually start from red P or else from white P, which lies higher) and H₂ molecules.", "No lower state came from starting with parallel spins."]}, "run_times": {"relaxation_and_ground_state": ["The learned potential PET-OMat, first guess at the structure, which DFT may not use (10 atoms): 8 s on 4 vCPUs (Intel Xeon).", "r²SCAN single point, 5 runs (10 atoms): from 9 s (240 k-points, light settings) to 21 s (750 k-points) on 4 vCPUs (Intel Xeon), summing to 71 s.", "r²SCAN relaxation, 2 runs (10 atoms): 7 s (300 k-points, 6 steps) and 15 s (750 k-points, 4 steps) on 16 vCPUs.", "r²SCAN single point with band energies (10 atoms, 384 k-points, bands at 284 k-points): 22 s on 16 vCPUs (Intel Xeon).", "Together these used 17 vCPU-minutes."]}}